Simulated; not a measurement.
{"formula": "Ba2Pd2Pt", "space_group": "Immm", "property": "electric field gradients and quadrupole couplings", "method": {"name": "r²SCAN", "program": "our DFT code", "known_error": "These runs use's own PAW data, which differ from the ground state's."}, "notes": ["The gradients are for atoms at rest. Vzz is the tensor's principal value of largest size. A coupling is the size of eQVzz/h, for the isotope's tabulated quadrupole moment Q (Stone, IAEA, INDC(NDS)-0833, 2021).", "Spin–orbit coupling is left out, which can move the gradients at and beside Pt. In our tests it moved some heavy elements' by next to nothing, and Bi's in Bi₂Se₃ by over half.", "We haven't compared a gradient at Pt with measurement, so the known error doesn't cover it."], "caution": "Some of these results are doubtful; see the notes after them.", "values": {"sites": {"Ba": {"Vzz_1e21_V_per_m2": -7.79, "asymmetry": 0.54, "isotope": "137Ba", "quadrupole_coupling_size_MHz": 44.5, "highest_NQR_line_MHz": 23.3}, "Pd": {"Vzz_1e21_V_per_m2": 13.7, "asymmetry": 0.37, "isotope": "105Pd", "quadrupole_coupling_size_MHz": 218, "highest_NQR_line_MHz": 63.8}, "Pt": {"Vzz_1e21_V_per_m2": -22.7, "asymmetry": 0.83, "Vzz_axis": "along a"}}}, "structure": {"cell": {"a": 4.8, "b": 5.597, "c": 9.392}, "sites": [["Ba", "4i", 0, 0, 0.3047], ["Pd", "4g", 0, 0.2491, 0], ["Pt", "2b", 0, 0.5, 0.5]], "relaxed_in": "r²SCAN", "starting_structure": "a calculated one from the Alexandria database"}, "ground_state": {"method": "r²SCAN", "program": "our DFT code", "energy_above_hull_meV_per_atom": 68, "magnetic_order": "none"}, "notes_on_the_results": {"notes": ["By Löwdin's projections in our DFT code, Pt's d orbitals hold 9.16 electrons, and dxy + dx²−y² − (dxz + dyz)/2 − dz² is +0.10, with z along the axis of Vzz. These counts move charge from anions to cations, so they compare only between sites with like neighbours, and to about 0.03 electron. A positive imbalance makes Vzz more positive, but uneven p orbitals, which aren't counted, often outweigh it.", "The gradient at Pd and Pt is what is left of large parts that cancel. In our repeats of gradients over 0.3 × 10²¹ V/m² that passed our other checks, our DFT code's and VASP's sizes differed by over a quarter at 3 of 36 sites of Pd.", "At Ba and Pd, a coarser mesh of k-points may change the gradient by up to a quarter, or by 0.04 × 10²¹ V/m² where it is small.", "Where the asymmetry is near 1, Vzz's sign and axis say little."]}, "run_times": {"this_property": ["Our DFT code, r²SCAN single point with electric field gradients (5 atoms, 3,456 k-points): 53 s on 4 vCPUs (Intel Xeon).", "Our DFT code, r²SCAN single point with electric field gradients on a coarser k-mesh as a check (5 atoms, 1,568 k-points): 68 s on 4 vCPUs (Intel Xeon).", "Our DFT code, r²SCAN single point (5 atoms, 720 k-points): 24 s on 4 vCPUs (AMD EPYC).", "Together these used 9.7 vCPU-minutes."]}}